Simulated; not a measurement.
{"formula": "Sr8P5I", "space_group": "I-4", "property": "orbital make-up of the electronic states", "method": {"name": "r²SCAN+rVV10, with Löwdin's projections of the states", "program": "our DFT code", "known_error": "In our tests on 61 crystals, our DFT code and VASP agreed within 0.05 eV on a centre and 1 point on a share nine times in ten, but another choice of orbitals often changes a share by 10 to 60% of itself, and typically moves a centre by 0.1 eV, or by 0.3 for an early metal's d and 0.7 for a metal's p."}, "notes": ["Our DFT code projects the states on free atoms' orbitals, made orthogonal by Löwdin's method, and our own script averages over energy, so counts and shares are approximate.", "A shell's centre is the mean energy of the middle 80% of its filled states, over all its element's atoms, and its marks are the means around their 10% and 90% points. Its count includes its share of the bonds, so a formally empty shell has one too.", "Energies are from the valence-band top, and states are counted down to −17 eV. A shell may have gaps between its marks, so its centre is a mean and needn't be a level. Weight in a distant band can pull a mark far out, and the centre too.", "The shares of the highest filled and the lowest empty state are means over any states that are degenerate with them. Those within 0.3 eV can differ, since a flatter band nearby can outweigh that state.", "The rest of the states lies in shells that aren't named, such as most elements' outer s, or in no orbital, as between the atoms. Most metals' empty p shells aren't projected on, so their neighbours' counts and shares take in part of that weight.", "The empty d shell of Sr is projected on for the shares, and not for the counts.", "The d shell of Sr is wide enough to take in part of the neighbours' states, so its weight in the filled states can be too high.", "These states are calculated without spin–orbit coupling, which would split I 5p.", "The remaining notes are on the crystal's structure and ground state.", "The gap in r²SCAN+rVV10 is typically 20 to 30% too narrow, by our tests."], "structure": {"cell": {"a": 9.389, "c": 9.272}, "sites": [["Sr", "8g", 0.0661, 0.3064, 0.9303], ["Sr", "8g", 0.0782, 0.1623, 0.3111], ["P", "2a", 0, 0, 0], ["P", "8g", 0.1349, 0.2462, 0.6213], ["I", "2c", 0, 0.5, 0.25]], "relaxed_in": "r²SCAN+rVV10", "starting_structure": "a calculated one, made by putting other elements into a structure from the Materials Project or the Crystallography Open Database and relaxing it with the learned potential PET-OMat"}, "values": {"filled_shells": {"P 3p": {"electrons_per_atom": 5.0, "centre_eV": -0.98, "lower_mark_eV": -1.9, "upper_mark_eV": -0.4}, "I 5p": {"electrons_per_atom": 5.6, "centre_eV": -4.67, "lower_mark_eV": -4.7, "upper_mark_eV": -4.1}}, "shares_within_0.3_eV_of_the_valence_band_top_percent": {"P 3p": 76, "Sr 4d": 20, "I 5p": 1, "the rest": 3}, "shares_within_0.3_eV_of_the_conduction_band_bottom_percent": {"Sr 4d": 84, "P 3p": 4, "the rest": 11}, "shares_of_the_highest_filled_state_percent": {"P 3p": 82, "Sr 4d": 12, "I 5p": 3, "the rest": 3}, "shares_of_the_lowest_empty_state_percent": {"Sr 4d": 94, "P 3p": 1, "the rest": 5}}, "ground_state": {"method": "r²SCAN+rVV10", "program": "our DFT code", "energy_above_hull_meV_per_atom": 0, "magnetic_order": "none"}, "run_times": {"this_property": ["Our DFT code, r²SCAN+rVV10 single point with density of states, 2 runs (14 atoms, 4×4×4 k-mesh, 9×9×9 k-mesh for the density of states): 81 to 88 s each on 16 vCPUs (Intel Xeon).", "Of these, the runs added for the analysis of the shells (methods run: r²SCAN+rVV10) used 23 vCPU-minutes.", "Of these, the runs added for the analysis of the band edges (methods run: r²SCAN+rVV10) used 22 vCPU-minutes.", "A calculation may also rest on runs that weren't added for it."]}}